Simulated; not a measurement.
{"formula": "Rb3Sc2USe6", "space_group": "C2/m", "property": "electric field gradients and quadrupole couplings", "method": {"name": "r²SCAN+rVV10", "program": "dft", "known_error": "In our tests on 74 crystals, none a known magnet or with a U, 83 quadrupole couplings lay typically 10% from the measured ones, but small ones can be far off, and in four salts with nearly degenerate d orbitals Fe's Mössbauer splittings were mostly 1.6 to 3 times too large."}, "notes": ["The gradients are for atoms at rest. Vzz is the tensor's principal value of largest size. A coupling is the size of eQVzz/h, for the isotope's tabulated quadrupole moment Q (Stone, IAEA, INDC(NDS)-0833, 2021). A site's number counts its element's sites in the structure's order.", "Spin–orbit coupling is left out, which can move the gradients at and beside U. In our tests it moved some heavy elements' by next to nothing, and Bi's in Bi₂Se₃ by over half.", "The gradients are those of the magnetic state, whose order, uneven filling of the orbitals or slight distortion can give a site a gradient or an asymmetry that the structure's symmetry forbids. Where it makes a site's atoms differ, the largest is given. An NQR line leaves out the hyperfine field of that order, which would split it.", "The remaining notes are on the crystal's structure and ground state.", "A partly filled 5f shell has several states in r²SCAN, and a calculation can end in one that is up to 0.1 eV per atom above the lowest, with another gap and another ranking of the magnetic orders.", "The ground state's moments on uranium are the spins alone, without the orbital moments that spin–orbit coupling brings. The real moments on uranium, and their order, may be quite different, or they may vanish.", "r²SCAN puts the filled 5f levels of uranium too high and the empty ones too low, so the real gap may be much wider than r²SCAN's.", "r²SCAN+rVV10 can choose the wrong magnetic order, or give one to a crystal that really has none."], "caution": "The crystal's structure or ground state is in some doubt; see the notes after the results.", "values": {"sites": {"Rb1": {"Vzz_1e21_V_per_m2": -6.75, "asymmetry": 0.04, "isotope": "87Rb", "quadrupole_coupling_size_MHz": 21.8, "highest_NQR_line_MHz": 10.9}, "Rb2": {"Vzz_1e21_V_per_m2": -6.5, "asymmetry": 0.02, "isotope": "87Rb", "quadrupole_coupling_size_MHz": 21.0, "highest_NQR_line_MHz": 10.5}, "Sc": {"Vzz_1e21_V_per_m2": 0.146, "asymmetry": 0.47, "Vzz_axis": "at 44° to its shortest bond (to Se)", "isotope": "45Sc", "quadrupole_coupling_size_MHz": 0.775, "highest_NQR_line_MHz": 0.162}, "U": {"Vzz_1e21_V_per_m2": null}, "Se1": {"Vzz_1e21_V_per_m2": -4.7, "asymmetry": 0.33}, "Se2": {"Vzz_1e21_V_per_m2": -4.69, "asymmetry": 0.27}}}, "structure": {"cell": {"a": 7.114, "b": 12.321, "c": 8.231, "beta": 106.79}, "sites": [["Rb", "2a", 0, 0, 0], ["Rb", "4g", 0, 0.3371, 0], ["Sc", "4h", 0, 0.1671, 0.5], ["U", "2d", 0, 0.5, 0.5], ["Se", "4i", 0.2127, 0, 0.6912], ["Se", "8j", 0.2399, 0.3245, 0.6928]], "relaxed_in": "r²SCAN+rVV10", "starting_structure": "a calculated one from the Alexandria database"}, "ground_state": {"method": "r²SCAN+rVV10", "program": "dft", "energy_above_hull_meV_per_atom": 12, "magnetic_order": "ferromagnetic", "kind_of_order_is_decided_in_this_method": false}, "notes_on_the_results": {"notes": ["In 10²¹ V/m², Vzz comes out as +8.46 (asymmetry 0.08) at U. That isn't given as a value, since the f shell may be partly filled, and this calculation can't be relied on for which of its orbitals are filled.", "The remaining notes are on the crystal's structure and ground state.", "The magnetic order is undecided, since the lowest states are too close to rank with confidence.", "The gap depends on the order: in r²SCAN+rVV10 and on the same k-points, another state, with opposed spins and no net moment, has a gap of 0.28 eV."]}, "run_times": {"this_property": ["r²SCAN+rVV10 single point with electric field gradients, 2 runs (12 atoms, spin-polarised): 1.7 min (294 k-points) and 3.1 min (567 k-points) on 16 vCPUs."]}}